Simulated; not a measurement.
{"formula": "Al2W3O12", "space_group": "Pbcn", "property": "the thermal expansion, the Grüneisen parameter, and the volume and bulk modulus when warm", "method": {"name": "quasi-harmonic phonons, starting from the crystal as relaxed in r²SCAN", "program": "The DFT code; the learned potential PET-OMAD; the learned potential PET-MAD; the learned potential PET-OMat", "settings": {"functional": "r2SCAN", "axes": false}, "run_in": "r²SCAN", "by_quantity": ["bulk modulus: r²SCAN, Reuss's bound at 300 K", "Grüneisen parameter: r²SCAN, quasi-harmonic to first order, at 300 K", "heat capacity: r²SCAN, quasi-harmonic to first order, at constant pressure, with the electrons' part, if any, at 300 K", "linear thermal expansion: r²SCAN, quasi-harmonic to first order, at 300 K; a mean over directions", "mean linear thermal expansion: r²SCAN, quasi-harmonic to first order; a mean over directions"], "in_general": "Phonons at a few wavevectors are calculated with the crystal pulled and pushed, after relaxing it in the chosen functional. Grüneisen's relation gives the expansion, at the volume of 0 K. Further anharmonicity and magnetic disorder are left out. For 50 simple crystals at 300 K, PBEsol and r²SCAN were typically 5–10% off measurement, and one time in ten a quarter off (Adachi, 2009; Corruccini and Gniewek, 1961; others). The DFT code gives the forces and stresses. Our own scripts take the compliance and the phonons by finite differences, and sum over the modes. Learned potentials, on structures that they relaxed, usually guide the choice of wavevectors and swelling.", "caveats": ["Learned potentials only chose its wavevectors and screened its stability.", "This first-order formula was chosen here over the full quasi-harmonic one because it matched measured expansions better, and this crystal may have been among those compared."]}, "caution": "Some of these results are doubtful; see the notes after them.", "structure": {"cell": {"a": 12.607, "b": 9.075, "c": 9.159}, "sites": [["Al", "8d", 0.1195, 0.2503, 0.0346], ["W", "4c", 0, 0.524, 0.25], ["W", "8d", 0.1448, 0.103, 0.3805], ["O", "8d", 0.0209, 0.1815, 0.4263], ["O", "8d", 0.0642, 0.3651, 0.8817], ["O", "8d", 0.0961, 0.4099, 0.165], ["O", "8d", 0.1394, 0.0902, 0.9076], ["O", "8d", 0.1703, 0.1369, 0.193], ["O", "8d", 0.2444, 0.1818, 0.4922]], "relaxed_in": "r²SCAN", "starting_structure": "a calculated one from the Materials Project"}, "values": {"mean_linear_thermal_expansion_at_300_K_by_r²SCAN_in_10⁻⁶/K": 0.1, "mean_linear_thermal_expansion_from_300_to_1000_K_by_r²SCAN_in_10⁻⁶/K": 1.5, "mean_Grüneisen_parameter_at_300_K_by_r²SCAN": 0.01, "thermal_pressure_coefficient_at_300_K_by_r²SCAN_in_MPa/K": 0.02, "Reuss_bulk_modulus_at_300_K_by_r²SCAN_in_GPa": "56.2 (and 54.4 at 0 K without vibrations)", "heat_capacity_at_constant_pressure_at_300_K_by_r²SCAN_in_J/(K·mol_of_atoms)": 17.6, "volume_at_300_K_with_vibrations_by_r²SCAN_in_Å³_per_atom": "15.49 (and 15.41 without them)", "mean_linear_thermal_expansion_at_300_K_in_the_full_quasi-harmonic_approximation_by_r²SCAN_in_10⁻⁶/K": 0.1, "share_of_the_positive_part_of_the_expansion_at_300_K_that_modes_with_a_negative_Grüneisen_parameter_cancel_by_r²SCAN_in_%": 96}, "notes_on_the_results": {"notes": ["Thermal expansion, quasi-harmonic to first order, in the DFT code with r²SCAN. The phonons are frozen waves at one special wavevector, in a supercell of 136 atoms, with the crystal pulled and pushed by up to 0.8%. The wavevectors were chosen by the learned potentials PET-OMAD and PET-MAD, which give 0.1 and 0.9 × 10⁻⁶/K for the mean coefficient, on structures that the potentials relaxed and DFT didn't. Modes with a negative Grüneisen parameter, which the crystal has, can vary much over the zone, and no finer set could be had, so how much is missed by taking so few isn't known.", "At 300 K the mean linear coefficient is 0.1 × 10⁻⁶/K. The mean coefficient is −2.2 at 100 K, −0.9 at 200 K, 0.8 at 400 K, 1.3 at 500 K, 1.7 at 700 K, 2.1 at 1000 K and 2.2 at 1300 K, and averages 1.5 from 300 to 1000 K. The modes and the stiffness are kept as at 0 K, so a real crystal's coefficient usually rises further when hot.", "At 300 K the coefficient is the mean Grüneisen parameter, 0.01, times the heat capacity, 1.89 J/(K cm³), over three times the bulk modulus, 56.6 GPa by Reuss's bound, all at the volume that zero-point motion gives at 0 K. The first two multiply to the thermal pressure coefficient, by which the pressure rises at fixed volume: 0.02 MPa/K. The full quasi-harmonic approximation, which lets the crystal soften as it swells and here, as a simplification, takes each frequency as a straight line in the strain, gives 0.1 × 10⁻⁶/K, and in insulators tends to overshoot.", "The lowest third of the modes, at 138 cm⁻¹ on average and with 55% of their kinetic energy on O, have a Grüneisen parameter of −0.50, and add −2.5 × 10⁻⁶/K to the mean coefficient. For the middle third (341 cm⁻¹, 81% on O) those are 0.22 and 0.9, and for the highest (803 cm⁻¹, 76% on O) 0.92 and 1.7. Each parameter may be off by 0.4 or more.", "Modes with a negative Grüneisen parameter, which stiffen as the crystal swells, take 3.6 × 10⁻⁶/K from the mean coefficient, which is 96% of what the rest adds. They lie at 87 cm⁻¹ on average, with 50% of their kinetic energy on O.", "Zero-point motion changes the static crystal's volume by +0.64%, and warming to 300 K by a further −0.11%, which makes 15.49 Å³ per atom. That takes the bulk modulus from the static crystal's 54.4 GPa to 56.2. The heat capacity at 300 K is 17.6 J/(K·mol of atoms) at constant volume, and 17.6 at constant pressure.", "The calculated modes' frequencies follow, in cm⁻¹ at the volume of 0 K, with each one's Grüneisen parameter under an even pressure in brackets. At q = (0, 0, 1/2): 2 × 34 (−4.37), 2 × 52 (−0.31), 2 × 55 (−5.28), 2 × 62 (−1.22), 2 × 65 (−0.86), 2 × 71 (−2.85), 2 × 83 (−1.22), 2 × 83 (−0.63), 2 × 86 (−1.91), 2 × 92 (−0.82), 2 × 97 (0.14), 2 × 101 (−0.41), 2 × 107 (−0.33), 2 × 108 (−0.05), 2 × 115 (0.43), 2 × 118 (0.76), 2 × 134 (0.49), 2 × 136 (1.07), 2 × 140 (−0.17), 2 × 147 (0.10), 2 × 151 (−0.09), 2 × 152 (1.41), 2 × 159 (0.36), 2 × 167 (0.55), 2 × 178 (−0.43), 2 × 191 (0.20), 2 × 195 (−0.65), 2 × 205 (0.04), 2 × 219 (0.12), 2 × 221 (0.22), 2 × 227 (−0.01), 2 × 238 (0.15), 2 × 255 (−0.78), 2 × 258 (−0.02), 2 × 262 (−0.54), 2 × 275 (−0.19), 2 × 275 (−0.06), 2 × 279 (0.15), 2 × 287 (−0.08), 2 × 289 (0.25), 2 × 290 (−0.26), 2 × 291 (−0.17), 2 × 303 (0.14), 2 × 303 (−0.16), 2 × 306 (−0.05), 2 × 319 (−0.05), 2 × 320 (0.08), 2 × 323 (0.07), 2 × 330 (0.04), 2 × 340 (−0.03), 2 × 340 (0.07), 2 × 345 (0.15), 2 × 349 (0.60), 2 × 354 (0.49), 2 × 360 (0.09), 2 × 361 (0.42), 2 × 367 (0.20), 2 × 373 (0.65), 2 × 374 (0.54), 2 × 378 (0.48), 2 × 379 (0.57), 2 × 384 (0.58), 2 × 389 (0.33), 2 × 391 (0.21), 2 × 396 (0.22), 2 × 399 (0.40), 4 × 427 (1.41), 2 × 437 (1.54), 2 × 441 (1.53), 2 × 444 (1.42), 2 × 448 (1.33), 2 × 453 (1.39), 2 × 458 (1.56), 2 × 476 (1.21), 2 × 488 (1.04), 2 × 489 (0.88), 2 × 512 (0.90), 2 × 838 (0.55), 2 × 845 (0.53), 2 × 849 (0.53), 2 × 859 (0.51), 2 × 866 (0.47), 2 × 867 (0.48), 2 × 885 (0.50), 2 × 888 (0.44), 2 × 896 (0.45), 2 × 898 (0.44), 2 × 902 (0.50), 2 × 908 (0.48), 2 × 914 (0.57), 2 × 917 (0.62), 2 × 999 (0.30), 2 × 1008 (0.29), 2 × 1016 (0.49), 2 × 1022 (0.37), 2 × 1032 (0.48), 2 × 1036 (0.38), 2 × 1041 (0.39), 2 × 1047 (0.49), 2 × 1049 (0.41), 2 × 1056 (0.44). Here q is in the reciprocal axes of the conventional cell.", "In DFT the crystal is stable at the wavevectors that were calculated, near the volume that zero-point motion gives it, and hasn't been tested elsewhere. It is stable throughout the zone in the learned potentials PET-OMAD, PET-MAD and PET-OMat, on structures that the potentials relaxed and DFT didn't. Left out are defects, melting and other changes of phase, and any anharmonicity beyond the modes' shift with strain."], "on_the_method": {"caveats": ["Each parameter may be off by 0.4 or more."]}}, "run_times": {"this_calculation": ["The learned potential PET-OMAD, relaxation, and quasi-harmonic phonons in supercells (68-atom unit cell): 6.8 min on 16 vCPUs (Intel Xeon).", "The learned potential PET-MAD, relaxation, and quasi-harmonic phonons in supercells (68-atom unit cell): 12 min on 16 vCPUs (AMD EPYC).", "The learned potential PET-OMat, relaxation, and quasi-harmonic phonons in supercells (68-atom unit cell): 6.6 min on 16 vCPUs (Intel Xeon).", "r²SCAN single point, 112 runs: from 16 s (68 atoms, 24 k-points) to 87 s (136 atoms, 4 k-points) on 16 vCPUs, summing to 60 min.", "Together these used 23 vCPU-hours."]}}